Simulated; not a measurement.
{"fragment": "RuO", "formula": "RuO", "covered_by": "Zn*, 14 in the cell, or 13.8 a nm²", "face": "Ru(0001)", "about": "Part of a network of reactions for the thermal atomic layer deposition of Ru on itself. The slab was cut from the crystal at rev-vdW-DF2's lattice (a = 2.711, c = 4.276 Å), and is 6.4 Å thick, with its lowest 50% of atoms held. In rev-vdW-DF2's tests of this slab with Cl, CO and an adatom, a finer k-mesh than the energies' moved an energy of adsorption by up to 0.01 eV (0.5%), a wider cell (where the site was the same) by 0.01 eV (0.6%), and more held layers by 0.07 eV (3.3%), where the percentages are of those energies' mean size.", "method": "Plane-wave PAW DFT in our DFT code. rev-vdW-DF2 made the structures and vibrations, from starts that learned potentials proposed, and r²SCAN+rVV10, optB88-vdW and RPBE are single points on those structures. optB88-vdW is close kin to rev-vdW-DF2, so their agreement shows little. RPBE has no dispersion, so it binds large fragments too weakly, to the slab and to each other. A star marks what is adsorbed. Energies are electronic, with no zero-point energy unless they say so. PET-MAD ran with D3 dispersion. The slab is Ru64, with its lowest 32 atoms held, in a cell of 1.02 nm² by 22.5 Å, with a dipole correction. Its k-mesh is 2×2 shifted for structures and 3×3 shifted for energies, which are extrapolated from a Gaussian smearing of 0.2 eV. Each energy had a search for lower electronic states. rev-vdW-DF2's also tested for a magnet, and the other methods have spin only where it found one. In a bond or a structure the slab's atoms are marked (s) and the layer's (l), and z is from the slab's highest atom under the layer alone. Atoms count as bonded within 1.22 times the sum of their covalent radii plus 0.1 Å, and hollows of different stacking aren't told apart. Wavenumbers are with the slab held still, so by the reduced mass the stretch of a bond to one of its atoms is too low, by up to about half where that atom is much the lighter. The layer is held still too, so the stretch of a heavy atom's bond to one of its light atoms can be several times too low. The layer serves as the surface. Its atoms stay near their places in the lowest arrangement found in which all touch the slab, and none of the slab's moves by over about 1.8 Å. Each energy is taken against that layer alone. Whatever the equation names is added to the whole layer. Whether such a layer would form, or last at a process's temperature, isn't tested here.", "the_layer_alone_in_rev-vdW-DF2": {"copies_by_their_bonds": {"Zn to 3 Ru": 14}, "contacts_of_bonding_length_between_copies": {"Zn–Zn": 37}}, "known_errors": ["Against 9 binding energies of H, O and small molecules on Ru, Rh and Ir, derived from measurements, the mean absolute error was 0.33 eV (29% of the mean size) in rev-vdW-DF2, 0.49 (43%) in r²SCAN+rVV10, 0.33 (29%) in optB88-vdW and 0.29 (25%) in RPBE. In rev-vdW-DF2, all of them were too strong. RPBE's error is mostly that of NH₃ and two alkanes, which it binds too weakly or not at all. In rev-vdW-DF2, 7 differences between them of over 0.2 eV (0.61 on average) were 25% off, and 100% had the right sign. So rev-vdW-DF2 missed our pass mark (0.2 eV and 25%, with differences under 50% off and 85% right in sign). Trends between faces are barely tested. No measured case had a halogen, a precursor or a large ligand, or was on Mo or a compound.", "In all 26 whole reactions that were checked against tabulated enthalpies (of metal halides, carbonyls and RuO₄), all four methods put the way from the gaseous precursor to the film too far uphill, by a mean 1.6 to 1.9 eV a molecule (47% to 57% of the mean size). Their spread doesn't show this error, and how it's shared among the steps is unknown.", "That check is of clean faces. Among spectators only two values were checked, water's binding among O on Ru and CO's barrier to burning among O on Rh (with 0.44 of a layer, against the measured 0.5), and the mean absolute error was 0.18 eV (20% of the mean size) in rev-vdW-DF2, 0.33 (37%) in r²SCAN+rVV10, 0.18 (21%) in optB88-vdW and 0.27 (30%) in RPBE. These are too few for a pass.", "A lower arrangement may exist. A fragment that is no step's reactant has seldom had such a start.", "Of 161 random states and tops on covered faces, a search twice as long from another seed found one lower by over 0.1 eV for 29 (18%), by 1.12 eV at most, and only a higher one for 25. It found one for 1 of the 2 that had none.", "In 14 random cases with no spin in the narrower cells, VASP's r²SCAN+rVV10 gave the saddles' heights over their two ends within 0.008 eV of this program's on average (1.0% of their mean size), and 0.04 eV at worst."], "search": "The learned potential PET-MAD relaxed 40 starts, and then 16 changes to the lowest. Another learned potential relaxed the lowest again, with more starts. DFT relaxed 5 of the proposed structures.", "reaction": "Ru(solid) + H2O(g) → RuO* + H2(g)", "its_energy_eV": {"covered": {"rev-vdW-DF2": 0.0, "r²SCAN+rVV10": -0.3, "optB88-vdW": -0.1, "RPBE": 0.34, "range": "0.64 eV, 346% of their mean size (0.30 eV without RPBE)", "signs": "differ, but only by RPBE's"}, "clean": {"rev-vdW-DF2": 1.22, "r²SCAN+rVV10": 1.3, "optB88-vdW": 1.08, "RPBE": 1.2}}, "rise_from_the_clean_face_eV": {"rev-vdW-DF2": -1.22, "r²SCAN+rVV10": -1.6, "optB88-vdW": -1.18, "RPBE": -0.87, "range": "0.73 eV, 60% of their mean size (0.42 eV without RPBE)", "signs": "agree"}, "in_rev-vdW-DF2": {"bonded": "Ru to 3 Ru and 5 Zn; O to 2 Zn", "bonded_on_the_clean_face": "Ru to 3 Ru", "bonds_to_the_slab_Å": {"Ru1–Zn(l)": [2.56, 2.58, 2.72, 2.93, 2.94], "Ru1–Ru(s)": [2.59, 2.6, 2.78], "O2–Zn(l)": [2.01, 2.05]}, "own_bonds_Å": {"Ru1–O2": 1.89}, "bader_charge_e": -0.84, "bader_charges_e": {"Ru1": 0.14, "O2": -0.98}, "work_function_eV": {"the_layer_alone": 4.68, "with_it": 4.82}, "wavenumbers_cm-1": "135 149 163 278 324 552", "structure_Å": "Ru1 0.00 0.00 2.15; O2 -1.40 -0.71 3.21; Ru(s) -1.53 -0.84 -0.02; Ru(s) 1.14 -0.86 -0.01; Ru(s) -0.23 1.47 0.02; Zn(l) -1.55 -2.50 2.22; Zn(l) 1.21 -2.44 2.17; Zn(l) 2.57 -0.09 2.22; Zn(l) 1.11 2.31 2.19; Zn(l) -2.93 0.07 2.18"}, "run_times": ["a search for a fragment's layers with the learned potential PET-MAD (82 atoms): 614 s on 16 vCPUs (AMD EPYC).", "anneals by molecular dynamics, and relaxations with a learned potential, and not DFT (78 atoms): 116 s on one shared H100.", "relaxations with a learned potential, and not DFT, 2 runs (78 to 80 atoms): 1 to 7 s each on one shared H100.", "rev-vdW-DF2 relaxation of a slab in our DFT code, 9 runs (78 to 80 atoms): 27 to 597 s each on 16 vCPUs (AMD EPYC, Intel Xeon).", "rev-vdW-DF2 single point on a slab in our DFT code, with a search for lower electronic states, 3 runs (78 to 80 atoms): 22 to 301 s each on 16 vCPUs (AMD EPYC).", "a search for a fragment's poses with the learned potential PET-MAD (80 atoms): 152 s on 16 vCPUs (Intel Xeon).", "r²SCAN+rVV10 single point on a slab in our DFT code, with a search for lower electronic states, 2 runs (78 to 80 atoms): 129 to 143 s each on 16 vCPUs (AMD EPYC).", "optB88-vdW single point on a slab in our DFT code, with a search for lower electronic states, 2 runs (78 to 80 atoms): 38 to 68 s each on 16 vCPUs (AMD EPYC).", "RPBE single point on a slab in our DFT code, with a search for lower electronic states, 2 runs (78 to 80 atoms): 28 to 96 s each on 16 vCPUs (AMD EPYC, Intel Xeon).", "rev-vdW-DF2 force constants of an adsorbate by finite differences in our DFT code (80 atoms): 336 s on 16 vCPUs (Intel Xeon)."]}